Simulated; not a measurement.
{"property": "cleavage", "host": "TaN", "host_structure": "WC-type", "plane": "(0 0 0 1)", "series": ["The cleavage of WC-type TaN", "The cleavage of WC-type crystals on (0 0 0 1)"], "definition": "The work of separation is the energy to part the crystal at a cut, per unit area, and so is the sum of the two new faces' energies. The rigid one moves the two sides apart with no atom relaxed, and the traction is its slope with the opening. The cut is the one with the lowest relaxed work that was found in the plane's own cell, and the lowest work also counts any wider cell that was searched. Griffith's toughness is the stress intensity at which a sharp mode-I crack on this plane releases the lowest work, by anisotropic elasticity in plane strain. It is given as a range over the directions of the crack's front. It leaves out lattice trapping and plastic flow, so a ductile metal's real toughness is far higher. The z axis is the plane's normal, so a slab's upper face is (0 0 0 1).", "method": "r²SCAN in VASP 6.6.1 (a patched build), on 12 atoms that are 17.3 Å thick, in a cell of 2.94 × 2.94 Å at 60°, with about 12.5 Å of vacuum once they're apart. The learned potential PET-MAD ranked 1 cut of the plane's own cell, and searched the lowest for other forms, in 58 relaxations from shakes and bursts of heat. It searched 1 doubled cell and the 2×2 one likewise, for reconstructions and stepped cuts, in 936 more. r²SCAN then relaxed the starts that are listed, and every value and structure here is DFT's. No atom was added or removed, and a reconstruction of a longer period would be missed. Forms in which N or O pairs as in a molecule were left out, where there was any other. Proposed forms in which a layer peels off were left out, since in a metastable crystal they begin another phase. So were clean faces on which the search's heat or hard shakes had put an atom on another element's site, or sunk one metal below another, which takes diffusion. The slab's middle, with 4 of its atoms, was held as in the crystal. The rest was relaxed on 100 k-points, and the energy is on 256 k-points, with Methfessel–Paxton smearing of 0.2 eV and, where its faces differ, a dipole correction. A relaxation had that only if the slab has a gap and its two vacuum levels differ by over 1 eV. The closed cell has the same points in the plane, and its cut was opened by lengthening its third vector, with fewer points along that as it opens, which can move the curve's tail by up to 3% of the work. All values are from plane waves to 600 eV and the PAW datasets Ta_sv_GW and N_GW_new. Stresses were corrected for the basis's Pulay stress. Moments, parallel on each face, were tried on any d elements among the atoms that lose bonds, and then also on any C or N that loses about three or more. A magnetic state is given if it's over 4 meV lower, so where moments are just setting in, a traction can be too high by a few per cent of the peak. PBEsol, RPBE and r²SCAN+rVV10 repeated the key energies, and the traction at r²SCAN's peak, as single points on its structures, strained to their own lattices, but for r²SCAN+rVV10, which is on r²SCAN's. The other functionals had the starting moments of r²SCAN's magnetic states, and tried no others. Bader's charges are from critic2. Neighbours are listed out to 2.72 Å, or to 1.22 times the nearest one's distance if that is more, and gaps are those on the k-mesh. There is no spin–orbit coupling, zero-point motion or temperature.", "known_errors": "The main method missed its check against published measurements, most of them taken from abstracts or at second hand: Griffith's toughness was off by 64% (1.3 MPa√m) at the median of 12 measured planes of metallic crystals, and too low in 9, as plastic flow adds to the real one, and the order was right in 60% of the pairs whose measurements differ by over 30%. The plane of lowest toughness was one that is seen to cleave most readily in 36 of 47 crystals. In a sample of planes, a finer k-mesh or a thicker slab moved the work by under 1%, but by 3% where a face reconstructs deeply. Single points in a second code, our DFT code, on the same structures gave most works within 2%, and all within about 4%. With dispersion a slab still attracts its images: twice the vacuum raised such functionals' works by up to 0.013 J/m², which is 3% of a layered crystal's. A harder search of the wider cells was then added wherever a wider form competes, except in metallic elements, but such a plane may have a still lower one. The traction is that of the cut of the lowest rigid work, and on the learned potential another cut's peak is over 10% lower in 4% of planes.", "doubts": ["Some of these results are doubtful; see the notes after them."], "rigid_work_of_separation_J_per_m2": {"r2SCAN": 11.66, "PBEsol": 11.45, "RPBE": 9.83, "r2SCAN+rVV10": 12.44}, "relaxed_work_of_separation_J_per_m2": {"r2SCAN": 8.23, "PBEsol": 8.33, "RPBE": 6.74, "r2SCAN+rVV10": 8.98}, "relaxed_work_of_separation_in_a_wider_cell_J_per_m2": {"r2SCAN": 7.03, "PBEsol": 7.25, "RPBE": 5.66, "r2SCAN+rVV10": 7.8}, "agreement_on_the_lowest_work": "The methods span 2.14 J/m², or 31% of their mean size.", "peak_traction_GPa": {"r2SCAN": 94.2, "PBEsol": 91.6, "RPBE": 81.4, "r2SCAN+rVV10": 96.1}, "agreement_on_the_traction": "The methods span 14.7 GPa, or 16% of their mean size.", "opening_at_the_peak_r2SCAN_ang": 0.56, "Griffith_toughness_r2SCAN_MPa_sqrt_m": [2.27, 2.27], "stiffness_along_the_normal_r2SCAN_GPa": 864, "cut": {"bonds_broken_in_the_cell": "3 Ta–N of 2.23 Å", "outermost_atoms": "1 Ta on the upper face and 1 N on the lower", "gap_between_its_atomic_planes_ang": 1.44, "bonds_broken_per_nm2": 40.2, "rigid_work_per_broken_bond_r2SCAN_eV": 1.81}, "perfect_crystal_r2SCAN": {"space_group": "P-6m2 (187)", "conventional_cell_to_which_the_indices_refer": {"a_ang": 2.936, "c_ang": 2.885, "gamma": 120.0}, "atoms": [{"element": "N", "neighbours_ang": "6 Ta at 2.226", "bader_charge_e": -1.64}, {"element": "Ta", "neighbours_ang": "6 N at 2.226", "bader_charge_e": 1.64}]}, "rigid_opening_r2SCAN": {"columns": ["opening_ang", "energy_J_per_m2", "traction_GPa", "largest_moment_muB"], "rows": ["0 | 0.0 | -0.01 | –", "0.15 | 0.394 | 49.1 | –", "0.3 | 1.372 | 78.4 | –", "0.45 | 2.664 | 91.8 | –", "0.56 | 3.688 | 94.2 | –", "0.6 | 4.063 | 93.9 | –", "0.8 | 5.85 | 82.8 | –", "1.05 | 7.652 | 61.3 | –", "1.4 | 9.338 | 37.2 | –", "1.9 | 10.571 | 16.0 | 0.3", "2.6 | 11.302 | 4.87 | 0.23", "3.6 | 11.558 | 1.18 | –", "apart | 11.664 | – | 0.25"]}, "starts_on_the_coarser_mesh_r2SCAN": [{"start": "the rigid cut", "work_J_per_m2": 8.23, "ended": "as the one given"}, {"start": "the potential's lowest", "work_J_per_m2": 8.53}, {"start": "a trial of moments", "work_J_per_m2": 8.52}, {"start": "a trial of moments that has some on C or N", "work_J_per_m2": 8.52}, {"start": "a shake of the best", "work_J_per_m2": 8.23}, {"start": "the potential's lowest", "cells": 2, "cut": "another, which is stepped", "work_J_per_m2": 7.03, "ended": "as the one given"}, {"start": "the potential's lowest", "cells": 4, "cut": "another, which is stepped", "work_J_per_m2": 7.34}, {"start": "the potential's lowest", "cells": 4, "cut": "another, which is stepped", "work_J_per_m2": 7.02}], "relaxed_slab_r2SCAN": {"work_function_eV": {"upper_face": 5.18, "lower_face": 6.41}, "outermost_atoms_of_the_upper_face": [{"element": "Ta", "depth_ang": 0.0, "moved_outwards_ang": 0.0, "moved_sideways_ang": 0.0, "neighbours_ang": "3 N at 2.243", "bader_charge_e": 0.77}, {"element": "N", "depth_ang": 1.47, "moved_outwards_ang": -0.03, "moved_sideways_ang": 0.0, "neighbours_ang": "3 Ta at 2.206, 3 Ta at 2.243", "bader_charge_e": -1.61}], "outermost_atoms_of_the_lower_face": [{"element": "N", "depth_ang": 0.0, "moved_outwards_ang": -0.32, "moved_sideways_ang": 0.0, "neighbours_ang": "3 Ta at 1.987, 1 N at 2.610", "bader_charge_e": -1.25}, {"element": "Ta", "depth_ang": 1.04, "moved_outwards_ang": 0.09, "moved_sideways_ang": 0.0, "neighbours_ang": "3 N at 1.987, 3 N at 2.313", "bader_charge_e": 2.05}], "structure": {"cell_ang": [[2.936, 0.0, 0.0], [1.468, 2.543, 0.0], [0.0, 0.0, 28.4]], "atoms_ang": ["N -1.468 -0.848 6.567", "Ta 0.000 0.000 7.604", "N -1.468 -0.848 9.177", "Ta 0.000 0.000 10.570", "N -1.468 -0.848 12.019", "Ta 0.000 0.000 13.461", "N -1.468 -0.848 14.904", "Ta 0.000 0.000 16.346", "N -1.468 -0.848 17.790", "Ta 0.000 0.000 19.236", "N -1.468 -0.848 20.648", "Ta 0.000 0.000 22.117"]}}, "slab_in_the_wider_cell_r2SCAN": {"cell": "2.94 × 5.09 Å", "sort": "a stepped cut, which shares the atoms otherwise between the sides", "work_function_eV": 5.65, "outermost_atoms_of_either_face": [{"element": "N", "depth_ang": 0.0, "neighbours_ang": "1 Ta at 1.940, 2 Ta at 2.033, 1 N at 2.618", "bader_charge_e": -1.37}, {"element": "Ta", "depth_ang": 1.04, "neighbours_ang": "2 N at 2.033, 2 N at 2.309, 1 N at 2.320", "bader_charge_e": 1.57}, {"element": "Ta", "depth_ang": 1.13, "neighbours_ang": "1 N at 1.940, 3 N at 2.241", "bader_charge_e": 1.37}], "structure": {"cell_ang": [[2.936, 0.0, 0.0], [0.0, 5.085, 0.0], [0.0, 0.0, 29.8]], "atoms_ang": ["N -1.467 -0.962 6.559", "N 0.001 1.703 9.158", "Ta 0.001 -0.015 7.599", "Ta 1.468 2.550 7.694", "N -1.467 -0.849 9.174", "N 0.001 1.694 12.024", "Ta 0.001 0.003 10.573", "Ta 1.468 2.539 10.576", "N -1.467 -0.846 12.020", "N 0.001 1.695 14.903", "Ta 0.001 0.000 13.461", "Ta 1.468 2.543 13.461", "N -1.467 -0.848 14.903", "N 0.001 1.697 17.787", "Ta 0.001 0.000 16.346", "Ta 1.468 2.543 16.346", "N -1.467 -0.849 17.783", "N 0.001 1.694 20.633", "Ta 0.001 -0.004 19.231", "Ta 1.468 2.545 19.234", "N -1.467 -0.840 20.649", "N 0.001 1.580 23.248", "Ta 0.001 0.007 22.113", "Ta 1.468 2.528 22.208"]}}, "notes_on_the_results": {"doubts": ["From either of two starts, a single point for PBEsol's value kept under half the moments of the state that it repeats, so it may be another magnetic state's.", "From either of two starts, a single point for RPBE's value kept under half the moments of the state that it repeats, so it may be another magnetic state's.", "From either of two starts, a single point for r²SCAN+rVV10's value kept under half the moments of the state that it repeats, so it may be another magnetic state's.", "r²SCAN gave the host's atoms at the faces moments of up to 0.25 μB, though the crystal isn't a magnet. It tends to overstate metals' magnetism."]}, "run_times": ["r²SCAN relaxation of the crystal, in VASP (2 atoms): 229 s on 16 vCPUs (AMD EPYC).", "a search of cuts and their faces on the learned potential PET-MAD (12 atoms): 104 s on 16 vCPUs (AMD EPYC).", "r²SCAN relaxation of a slab, in VASP, 4 runs (12 atoms): 356 to 1,697 s each on 16 vCPUs (AMD EPYC, Intel Xeon).", "r²SCAN trial of moments, in VASP, 2 runs (12 atoms): 517 to 1,157 s each on 16 vCPUs (AMD EPYC).", "r²SCAN relaxation of a slab, from a shake, in VASP (12 atoms): 1,197 s on 16 vCPUs (AMD EPYC).", "r²SCAN single point of the closed cell, in VASP (12 atoms): 178 s on 16 vCPUs (AMD EPYC).", "r²SCAN single point of a slab, in VASP, 3 runs (12 atoms): 773 to 1,928 s each on 16 vCPUs (AMD EPYC).", "r²SCAN single point of a partly opened cut, in VASP, 11 runs (12 atoms): 198 to 874 s each on 16 vCPUs (AMD EPYC).", "PBEsol relaxation of the crystal, in VASP (2 atoms): 56 s on 16 vCPUs (AMD EPYC).", "PBEsol single point of the closed cell, in VASP (12 atoms): 94 s on 16 vCPUs (AMD EPYC).", "PBEsol single point of a slab, in VASP, 3 runs (12 atoms): 185 to 541 s each on 16 vCPUs (AMD EPYC).", "PBEsol single point of a partly opened cut, in VASP (12 atoms): 137 s on 16 vCPUs (AMD EPYC).", "RPBE relaxation of the crystal, in VASP (2 atoms): 53 s on 16 vCPUs (AMD EPYC).", "RPBE single point of the closed cell, in VASP (12 atoms): 79 s on 16 vCPUs (AMD EPYC).", "RPBE single point of a slab, in VASP, 3 runs (12 atoms): 404 to 682 s each on 16 vCPUs (AMD EPYC).", "RPBE single point of a partly opened cut, in VASP (12 atoms): 127 s on 16 vCPUs (AMD EPYC).", "r²SCAN+rVV10 single point of the closed cell, in VASP (12 atoms): 182 s on 16 vCPUs (AMD EPYC).", "r²SCAN+rVV10 single point of a slab, in VASP, 3 runs (12 atoms): 456 to 1,220 s each on 16 vCPUs (AMD EPYC).", "r²SCAN+rVV10 single point of a partly opened cut, in VASP (12 atoms): 338 s on 16 vCPUs (AMD EPYC).", "a search of faces in a wider cell on the learned potential PET-MAD, 4 runs (24 to 48 atoms): 377 to 1,448 s each on 16 vCPUs (AMD EPYC).", "r²SCAN relaxation of a slab, in VASP, 6 runs (24 to 48 atoms): 660 to 6,548 s each on 32 vCPUs (AMD EPYC, Intel Xeon).", "r²SCAN trial of moments, in VASP, 2 runs (24 atoms): 532 to 1,200 s each on 32 vCPUs (AMD EPYC, Intel Xeon).", "r²SCAN single point of a slab, in VASP, 2 runs (24 atoms): 783 to 955 s each on 32 vCPUs (AMD EPYC).", "PBEsol single point of a slab, in VASP, 2 runs (24 atoms): 488 to 1,035 s each on 32 vCPUs (AMD EPYC).", "RPBE single point of a slab, in VASP, 2 runs (24 atoms): 481 to 1,326 s each on 32 vCPUs (AMD EPYC).", "r²SCAN+rVV10 single point of a slab, in VASP, 2 runs (24 atoms): 499 to 1,791 s each on 32 vCPUs (AMD EPYC, Intel Xeon).", "r²SCAN phonons and stiffness of the unstrained crystal, in VASP (32 atoms): 5,324 s on 32 vCPUs (AMD EPYC)."]}